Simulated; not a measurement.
{"formula": "MnCu5Al2", "space_group": "P4/mmm", "property": "orbital make-up of the electronic states", "method": {"name": "r²SCAN, with Löwdin's projections of the states", "program": "our DFT code", "known_error": "In our tests on 61 crystals, our DFT code and VASP agreed within 0.05 eV on a centre and 1 point on a share nine times in ten, but another choice of orbitals often changes a share by 10 to 60% of itself, and typically moves a centre by 0.1 eV, or by 0.3 for an early metal's d and 0.7 for a metal's p."}, "notes": ["Our DFT code projects the states on free atoms' orbitals, made orthogonal by Löwdin's method, and our own script averages over energy, so counts and shares are approximate.", "A shell's centre is the mean energy of the middle 80% of its filled states, over all its element's atoms, and its marks are the means around their 10% and 90% points. Its count includes its share of the bonds, so a formally empty shell has one too.", "Energies are from the Fermi level, and states are counted down to −12 eV, or −17 for Al 3p. A shell may have gaps between its marks, so its centre is a mean and needn't be a level. Weight in a distant band can pull a mark far out, and the centre too.", "Densities of states are of both spins, and are converged to about 5%, except beside narrow peaks and in dips. Those at the Fermi level are averaged over about 0.1 eV, so beside a steep edge they take in its tail.", "The rest of the states lies in shells that aren't named, such as most elements' outer s, or in no orbital, as between the atoms. Most metals' empty p shells aren't projected on, so their neighbours' counts and shares take in part of that weight.", "The remaining notes are on the crystal's structure and ground state.", "r²SCAN can give a metal moments that are too large, or that the real one lacks, and can choose the wrong order."], "caution": "The crystal's structure or ground state is in some doubt; see the notes after the results.", "values": {"filled_shells": {"Mn 3d": {"electrons_per_atom": 5.6, "centre_eV": -3.19, "lower_mark_eV": -5.1, "upper_mark_eV": -1.2}, "Cu 3d": {"electrons_per_atom": 9.7, "centre_eV": -3.59, "lower_mark_eV": -4.9, "upper_mark_eV": -2.4}, "Al 3p": {"electrons_per_atom": 2.9, "centre_eV": -3.81, "lower_mark_eV": -7.2, "upper_mark_eV": -0.7}}, "states_at_the_fermi_level_per_eV_per_atom": 0.26, "mean_states_per_eV_per_atom_in_ranges_from_the_fermi_level": {"−1.5 to 0 eV": 0.36, "−0.3 to 0 eV": 0.29, "0 to 0.3 eV": 0.25, "0 to 1.5 eV": 0.3}, "shares_at_the_fermi_level_percent": {"Al 3p": 32, "Mn 3d": 22, "Cu 3d": 19, "the rest": 27}, "states_at_the_fermi_level_per_eV_per_atom_of_its_element": {"Mn 3d": 0.45, "Cu 3d": 0.077, "Al 3p": 0.33}}, "structure": {"cell": {"a": 4.161, "c": 5.784}, "sites": [["Mn", "1a", 0, 0, 0], ["Cu", "1d", 0.5, 0.5, 0.5], ["Cu", "4i", 0, 0.5, 0.2555], ["Al", "1b", 0, 0, 0.5], ["Al", "1c", 0.5, 0.5, 0]], "relaxed_in": "r²SCAN", "starting_structure": "a calculated one from the Open Quantum Materials Database"}, "ground_state": {"method": "r²SCAN", "program": "our DFT code", "energy_above_hull_meV_per_atom": 24, "magnetic_order": "antiferromagnetic"}, "notes_on_the_results": {"notes": ["Within 1.5 eV of the Fermi level the density of states, per eV and atom and averaged over about 0.1 eV, is highest (0.51) at the upper end of that range. Within 1.5 eV of the Fermi level it is lowest (0.25) at +0.15 eV.", "The remaining notes are on the crystal's structure and ground state.", "Against the structure on which the magnetic orders were first compared, the lowest one's relaxation strains the crystal by up to 1.2%."]}, "run_times": {"this_property": ["Our DFT code, r²SCAN single point with density of states (16 atoms, 243 k-points, 1,536-point k-mesh for the density of states, spin-polarised): 35 s on 16 vCPUs (AMD EPYC)."]}}